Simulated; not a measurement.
{"material": "amorphous SiO₂/largely crystalline HfO₂ with an oxide layer of 75% V and 25% Ta", "family": "dipole layers between amorphous silica and largely crystalline hafnia", "design": {"dopant": "Ta", "codopant": "V", "share": 75}, "added_cations_1e14_per_cm2": {"Ta": 1.81, "V": 5.44}, "method": "Learned potentials made this structure. NEP89 quenched the two films, and PET-MAD relaxed them, and then, with every mass set to 25 u, melted the middle of the stack at 5000 K, held it at 3200 K for 4.5 ps, cooled it to 1400 K in 9 ps and then to 100 K, and relaxed it. r²SCAN at 500 eV (PAW, Γ point, dipole correction) then relaxed it for up to 12 steps, towards 0.12 eV/Å. Atoms tagged 0 stayed where the potentials put them, and those tagged 2 moved as one body. The undoped stacks' and crystalline oxides' values were calculated beforehand in the DFT code, with the same PAW files. A threshold shift is the vacuum step of a blank, which is the same stack with a layer of HfO₂, less this stack's.", "check_against_measurements": "This method missed its check: for six elements, differences between mean shifts were 0.32 V off, where 0.25 was allowed and predicting no change gives 0.44. That supports a large change's direction, and not its size. The other quantities are unchecked. No measured shift was compared for V.", "limits": "There is no silicon channel, gate metal or fixed charge, and the layer was put at the interface by hand. The potentials have no explicit long-range electrostatics. PET-MAD's energies favour large dipoles more than r²SCAN's do, so it probably exaggerates differences between layers. The slab's free faces can set its gap. The melt's height is fixed by an assumed volume for each oxide, which the added thickness mostly repeats.", "note": "This is one small glass. Its step scatters from glass to glass by 0.6 to 1.2 V, depending on the layer, so only the mean of many is a prediction. A state's shares are as the DFT code divides it among the atoms, and another division would give other shares.", "zero_of_the_shifts": "The blank only adds HfO₂ to HfO₂, which should shift nothing, yet its vacuum step lies 0.26 ± 0.05 V from that of the stack with no layer, for an unknown cause. So the zero of these shifts is unsure by about that much, and those from the blank were mostly more negative than the measured ones.", "threshold_shift_of_all_cells_V": {"mean": -0.383, "standard_error": 0.068, "cells": 124, "mean_from_the_stack_with_no_layer": -0.123}, "r2SCAN": {"vacuum_step_hafnia_less_silica_eV": -1.646, "slab_gap_eV": 2.244, "highest_filled_state_shares": {"Si": 0.0, "O": 0.95, "Hf": 0.05, "V": 0.0, "Ta": 0.0}, "lowest_empty_state_shares": {"Si": 0.0, "O": 0.24, "Hf": 0.03, "V": 0.72, "Ta": 0.01}, "threshold_shift_V": 0.25, "largest_force_left_eV_per_angstrom": 0.118, "dopants": {"Ta": {"effective_coordination_number": 5.16, "oxygen_bond_angstrom": 1.94, "share_of_its_oxygens_on_Si": 0.18, "share_of_its_oxygens_on_Hf": 0.45}, "V": {"effective_coordination_number": 3.76, "oxygen_bond_angstrom": 1.719, "share_of_its_oxygens_on_Si": 0.0, "share_of_its_oxygens_on_Hf": 0.55}}, "Si_O_Si_bridges": 47, "oxygens_on_one_Si": 2, "O_O_bonds": 0}, "structure_from_the_learned_potentials": {"cell_angstrom": [10.5, 10.5, 30.0], "elements": "Si O O Si O O O O O O O O O O Si O O O O Si O Si O Si O O O Si O O Si O Si Si O O O O O Si O O Si Si Si Si Si O O O O O O Si Si O O O Si Si Si Si O O O O O O Si Si O O O O Hf O O Hf Hf O O Hf O O O O O Hf Hf O O Hf Hf O O Hf O O O O O Hf O O O Hf Hf Hf O O Hf O O O Hf O O O O O O O O Hf O Hf Hf Hf Hf O O O O O O O O Hf Hf Hf Hf O O O V V O O O V O O O O O O V O O O O O O O O Ta V V O Ta O O", "tags": "1001111100110100100000001010110110011001000101000001100100111100111110012212212222211111122211212111212122211212122211221122112121112212122211111111111111111111111111111111", "positions_angstrom": [[5.397, 5.089, 9.965], [6.033, 1.217, 6.345], [3.886, 8.082, 8.661], [2.99, 3.232, 11.088], [1.389, 0.865, 12.09], [0.583, 6.369, 11.91], [10.343, 0.262, 9.901], [6.851, 4.514, 10.441], [4.447, 2.524, 8.072], [1.002, 2.716, 5.308], [3.338, 2.528, 12.515], [7.688, 2.183, 11.307], [8.086, 0.843, 8.031], [1.468, 7.795, 9.774], [3.244, 1.565, 8.601], [6.092, 9.52, 7.877], [3.329, 4.672, 15.55], [9.304, 9.105, 8.08], [6.905, 5.936, 6.074], [1.547, 9.244, 5.912], [5.449, 5.414, 8.324], [9.769, 4.477, 8.541], [0.288, 3.91, 7.441], [2.596, 6.413, 6.035], [6.592, 0.116, 12.438], [10.462, 9.365, 5.633], [7.927, 10.162, 10.281], [6.982, 0.121, 7.047], [1.616, 4.043, 11.296], [4.197, 4.085, 10.433], [2.14, 1.703, 5.923], [9.345, 4.283, 11.641], [4.416, 7.063, 12.236], [4.805, 9.402, 8.848], [7.857, 9.764, 5.979], [8.906, 3.328, 9.279], [2.916, 7.613, 11.914], [8.753, 5.523, 7.851], [1.642, 5.239, 5.437], [2.804, 1.024, 12.856], [5.622, 3.816, 6.172], [9.032, 7.354, 6.016], [8.516, 5.862, 6.287], [7.882, 0.606, 11.616], [4.952, 2.414, 6.521], [0.164, 10.491, 11.519], [9.152, 8.893, 6.445], [4.192, 6.049, 6.016], [2.104, 0.169, 5.371], [2.278, 7.878, 5.33], [9.487, 4.816, 5.426], [2.764, 1.994, 10.053], [0.55, 8.959, 11.85], [5.515, 5.344, 6.688], [2.284, 7.912, 8.412], [5.278, 9.57, 10.354], [2.138, 6.531, 7.59], [2.01, 1.713, 7.559], [8.972, 10.373, 9.053], [1.392, 7.671, 11.383], [0.281, 4.952, 11.196], [8.167, 3.597, 10.71], [3.814, 0.082, 8.439], [1.738, 9.137, 7.516], [0.118, 5.291, 9.625], [9.317, 0.393, 12.341], [5.074, 6.381, 10.911], [3.96, 0.008, 12.38], [5.312, 9.767, 11.942], [0.465, 4.179, 5.851], [3.65, 2.209, 5.574], [5.374, 8.312, 12.612], [7.23, 10.111, 24.625], [1.982, 3.1, 24.643], [5.186, 6.589, 18.92], [1.982, 10.104, 24.63], [4.425, 6.597, 24.692], [10.343, 6.507, 19.449], [5.854, 3.1, 23.151], [9.669, 3.104, 24.689], [7.229, 3.107, 24.619], [0.609, 10.105, 23.159], [9.671, 6.607, 24.682], [6.805, 8.153, 15.904], [3.669, 3.235, 17.893], [1.099, 9.217, 15.139], [8.787, 3.89, 14.876], [4.885, 3.367, 19.453], [7.582, 4.946, 20.586], [1.982, 6.607, 24.641], [4.425, 3.095, 24.686], [0.611, 3.106, 23.168], [2.186, 4.746, 20.622], [0.793, 1.537, 18.918], [9.994, 4.855, 22.873], [1.962, 1.382, 20.567], [2.018, 8.352, 22.679], [9.89, 3.645, 17.048], [8.988, 5.022, 19.058], [4.026, 8.549, 15.226], [7.266, 8.354, 22.674], [7.734, 8.246, 20.579], [9.993, 8.356, 22.867], [8.788, 6.582, 20.974], [2.021, 4.857, 22.686], [8.524, 8.355, 24.256], [3.274, 1.347, 24.264], [7.468, 1.506, 20.538], [1.021, 6.427, 21.013], [7.268, 4.862, 22.67], [10.09, 3.226, 19.137], [4.425, 10.097, 24.689], [6.204, 6.68, 20.924], [9.671, 10.105, 24.682], [8.521, 1.355, 24.253], [7.265, 1.356, 22.667], [2.66, 0.635, 14.427], [3.879, 5.335, 19.785], [9.993, 1.358, 22.869], [4.738, 1.348, 22.868], [1.572, 2.483, 16.173], [6.266, 4.813, 19.014], [4.743, 4.851, 22.876], [3.274, 8.347, 24.265], [6.318, 0.48, 15.545], [9.985, 10.315, 19.198], [8.521, 4.855, 24.256], [4.409, 10.468, 15.698], [5.856, 10.101, 23.156], [9.452, 8.329, 19.308], [6.15, 3.168, 21.088], [9.527, 7.641, 16.261], [2.018, 1.36, 22.679], [4.742, 8.349, 22.874], [1.059, 7.42, 18.004], [7.231, 6.606, 24.635], [8.719, 1.456, 18.742], [0.612, 6.606, 23.164], [5.86, 6.601, 23.162], [3.277, 4.848, 24.269], [7.025, 0.96, 17.271], [8.179, 9.752, 17.438], [5.985, 9.962, 20.75], [0.797, 3.112, 21.004], [4.819, 9.903, 19.399], [3.243, 3.158, 16.246], [3.554, 0.407, 19.812], [0.718, 3.569, 13.962], [6.953, 7.72, 18.655], [8.271, 4.234, 16.483], [0.363, 9.824, 17.369], [5.348, 10.15, 17.72], [7.169, 2.988, 16.88], [0.706, 10.31, 20.878], [6.079, 1.676, 19.031], [8.662, 3.123, 20.665], [7.858, 8.059, 17.048], [3.34, 2.974, 20.68], [1.015, 4.737, 19.008], [4.3, 6.219, 13.623], [8.46, 10.217, 20.641], [1.781, 6.866, 15.595], [2.866, 0.235, 16.958], [4.547, 6.535, 17.04], [4.221, 8.345, 19.444], [3.655, 6.709, 15.387], [10.413, 3.019, 15.207], [0.661, 8.003, 16.45], [7.792, 5.802, 16.703], [1.261, 0.384, 15.998], [4.359, 2.148, 15.564], [10.155, 1.309, 15.154]]}, "structure_after_r2SCAN": {"cell_angstrom": [10.5, 10.5, 30.0], "elements": "Si O O Si O O O O O O O O O O Si O O O O Si O Si O Si O O O Si O O Si O Si Si O O O O O Si O O Si Si Si Si Si O O O O O O Si Si O O O Si Si Si Si O O O O O O Si Si O O O O Hf O O Hf Hf O O Hf O O O O O Hf Hf O O Hf Hf O O Hf O O O O O Hf O O O Hf Hf Hf O O Hf O O O Hf O O O O O O O O Hf O Hf Hf Hf Hf O O O O O O O O Hf Hf Hf Hf O O O V V O O O V O O O O O O V O O O O O O O O Ta V V O Ta O O", "tags": "1001111100110100100000001010110110011001000101000001100100111100111110012212212222211111122211212111212122211212122211221122112121112212122211111111111111111111111111111111", "positions_angstrom": [[5.394, 5.094, 9.961], [6.033, 1.217, 6.345], [3.886, 8.082, 8.661], [2.979, 3.241, 11.075], [1.371, 0.876, 12.037], [0.596, 6.368, 11.912], [10.325, 0.272, 9.89], [6.84, 4.508, 10.44], [4.447, 2.524, 8.072], [1.002, 2.716, 5.308], [3.297, 2.547, 12.515], [7.696, 2.183, 11.296], [8.086, 0.843, 8.031], [1.463, 7.79, 9.769], [3.244, 1.565, 8.601], [6.092, 9.52, 7.877], [3.196, 4.752, 15.539], [9.304, 9.105, 8.08], [6.905, 5.936, 6.074], [1.547, 9.244, 5.912], [5.449, 5.414, 8.324], [9.769, 4.477, 8.541], [0.288, 3.91, 7.441], [2.596, 6.413, 6.035], [6.58, 0.134, 12.425], [10.462, 9.365, 5.633], [7.917, 10.156, 10.272], [6.982, 0.121, 7.047], [1.6, 4.04, 11.264], [4.186, 4.099, 10.43], [2.14, 1.703, 5.923], [9.334, 4.296, 11.636], [4.412, 7.083, 12.227], [4.805, 9.402, 8.848], [7.857, 9.764, 5.979], [8.908, 3.326, 9.278], [2.917, 7.642, 11.902], [8.753, 5.523, 7.851], [1.642, 5.239, 5.437], [2.759, 1.045, 12.839], [5.622, 3.816, 6.172], [9.032, 7.354, 6.016], [8.516, 5.862, 6.287], [7.874, 0.606, 11.602], [4.952, 2.414, 6.521], [0.146, 10.488, 11.496], [9.152, 8.893, 6.445], [4.192, 6.049, 6.016], [2.104, 0.169, 5.371], [2.278, 7.878, 5.33], [9.487, 4.816, 5.426], [2.782, 1.984, 10.06], [0.545, 8.962, 11.833], [5.515, 5.344, 6.688], [2.284, 7.912, 8.412], [5.238, 9.607, 10.364], [2.138, 6.531, 7.59], [2.01, 1.713, 7.559], [8.962, 10.37, 9.046], [1.39, 7.675, 11.373], [0.272, 4.959, 11.189], [8.163, 3.6, 10.702], [3.814, 0.082, 8.439], [1.738, 9.137, 7.516], [0.101, 5.308, 9.624], [9.304, 0.375, 12.33], [5.075, 6.385, 10.914], [3.96, 0.031, 12.456], [5.295, 9.79, 11.95], [0.465, 4.179, 5.851], [3.65, 2.209, 5.574], [5.372, 8.33, 12.601], [7.125, 10.189, 24.584], [1.877, 3.178, 24.601], [5.094, 6.654, 18.876], [1.877, 10.183, 24.589], [4.32, 6.675, 24.65], [10.243, 6.58, 19.408], [5.749, 3.178, 23.11], [9.564, 3.182, 24.647], [7.124, 3.186, 24.577], [0.504, 10.184, 23.117], [9.566, 6.686, 24.641], [6.723, 8.238, 15.838], [3.662, 3.234, 17.799], [1.004, 9.278, 15.136], [8.682, 3.946, 14.843], [4.792, 3.436, 19.405], [7.481, 5.016, 20.546], [1.877, 6.686, 24.6], [4.32, 3.173, 24.645], [0.506, 3.185, 23.126], [2.086, 4.827, 20.579], [0.708, 1.613, 18.873], [9.89, 4.933, 22.832], [1.863, 1.46, 20.522], [1.913, 8.431, 22.638], [9.798, 3.727, 17.003], [8.881, 5.086, 19.01], [3.936, 8.618, 15.214], [7.161, 8.433, 22.632], [7.635, 8.321, 20.54], [9.888, 8.434, 22.826], [8.687, 6.652, 20.927], [1.916, 4.936, 22.644], [8.419, 8.434, 24.214], [3.169, 1.426, 24.223], [7.371, 1.581, 20.502], [0.914, 6.505, 20.968], [7.163, 4.941, 22.628], [9.994, 3.296, 19.112], [4.32, 10.176, 24.648], [6.106, 6.754, 20.88], [9.566, 10.184, 24.64], [8.416, 1.433, 24.211], [7.16, 1.434, 22.626], [2.532, 0.664, 14.401], [3.774, 5.405, 19.73], [9.888, 1.437, 22.827], [4.633, 1.427, 22.826], [1.477, 2.556, 16.134], [6.172, 4.888, 18.975], [4.638, 4.93, 22.835], [3.169, 8.425, 24.223], [6.222, 0.579, 15.526], [9.888, 10.381, 19.171], [8.416, 4.933, 24.215], [4.314, 10.55, 15.645], [5.751, 10.179, 23.115], [9.346, 8.402, 19.272], [6.052, 3.251, 21.048], [9.441, 7.708, 16.248], [1.913, 1.438, 22.638], [4.637, 8.427, 22.832], [0.983, 7.506, 17.998], [7.126, 6.685, 24.594], [8.632, 1.531, 18.71], [0.507, 6.684, 23.123], [5.755, 6.68, 23.12], [3.172, 4.927, 24.228], [6.938, 1.033, 17.247], [8.082, 9.82, 17.402], [5.876, 10.036, 20.704], [0.691, 3.19, 20.961], [4.711, 9.966, 19.356], [3.154, 3.212, 16.167], [3.445, 0.472, 19.769], [0.622, 3.635, 13.942], [6.846, 7.81, 18.611], [8.173, 4.317, 16.455], [0.289, 9.886, 17.354], [5.246, 10.235, 17.688], [7.073, 3.081, 16.872], [0.599, 10.394, 20.843], [5.989, 1.748, 19.004], [8.568, 3.194, 20.635], [7.761, 8.125, 16.998], [3.227, 3.05, 20.608], [0.921, 4.808, 18.968], [4.269, 6.257, 13.622], [8.361, 10.292, 20.607], [1.709, 6.944, 15.58], [2.792, 0.338, 16.92], [4.485, 6.589, 16.993], [4.109, 8.412, 19.393], [3.578, 6.779, 15.357], [10.299, 3.088, 15.175], [0.577, 8.075, 16.439], [7.683, 5.886, 16.673], [1.169, 0.458, 15.982], [4.231, 2.22, 15.398], [10.056, 1.368, 15.158]]}, "run_times": ["melt and quench of 2 cells with the learned potential PET-MAD, 64 runs (172 atoms): 4,335 to 5,712 s each on 4 vCPUs (AMD EPYC).", "r²SCAN relaxation, 128 runs (172 atoms): 114 to 1,247 s each on 16 vCPUs (AMD EPYC, Intel Xeon).", "HSE06 single point, 4 runs (172 atoms): 740 to 2,369 s each on 16 vCPUs (AMD EPYC, Intel Xeon)."]}